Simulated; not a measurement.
{"formula": "YPdZnIn", "space_group": "F-43m", "property": "plasma frequency and Fermi velocity", "method": {"name": "r²SCAN", "program": "The DFT code and BoltzTraP2 26.3.1", "known_error": "In our tests on 28 metals, its plasma frequencies missed the measured ones by 13% in the median and were mostly too high, most of all in the magnets Fe and FeSn, at 1.7 and 2.6 times the measured."}, "notes": ["BoltzTraP2 interpolated the bands from 220 irreducible k-points. The sums over the Fermi surface are at 300 K, without spin–orbit coupling. The plasma frequency is Drude's, unscreened. All electrons are taken to have one mean free path λ, which isn't calculated. Correlations that make electrons heavier are left out."], "structure": {"cell": {"a": 6.766}, "sites": [["Y", "4a", 0, 0, 0], ["Pd", "4c", 0.25, 0.25, 0.25], ["Zn", "4d", 0.75, 0.75, 0.75], ["In", "4b", 0.5, 0.5, 0.5]], "relaxed_in": "r²SCAN", "starting_structure": "a calculated one from the Alexandria database"}, "values": {"plasma_frequency_eV": 5.11, "rms_fermi_velocity_1e5_m_per_s": 7.28, "resistivity_times_mean_free_path_1e-16_ohm_m2": 14.3}, "ground_state": {"method": "r²SCAN", "program": "dft", "energy_above_hull_meV_per_atom": 78, "magnetic_order": "none"}, "notes_on_the_results": {"notes": ["On their own k-mesh, these sums have 0.36 states per eV and atom at the Fermi level."]}, "run_times": {"this_property": ["r²SCAN single point with band energies, 5 runs (4 atoms, 8×8×8 k-mesh): from 7 s (bands at 45 k-points) to 19 s (bands at 320 k-points) on 4 vCPUs (AMD EPYC), summing to 60 s.", "BoltzTraP2, band interpolation and Boltzmann transport, 3 runs (4 atoms, 4 bands): from 8 s (45 irreducible k-points) to 9 s (220 irreducible k-points) on 4 vCPUs (AMD EPYC), summing to 25 s.", "Together these used 5.7 vCPU-minutes."]}}